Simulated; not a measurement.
{"formula": "Ba2Ag3InGa4", "space_group": "P-4m2", "property": "relaxed structure and formation energy", "method": {"name": "r²SCAN", "program": "dft", "known_error": "On alloys and other crystals with few anions or none in our tests, it missed measured formation enthalpies by 0.05 eV per atom and volumes by 1.5% on average. Its competing phases and elements may have used any of our builds. Put on one zero, their energies agreed within 0.13 meV per atom in nine of ten, but about one magnetic run in fifty ended in another state."}, "notes": ["A learned potential took the relaxation's first steps, and DFT finished it. No distortion of lower symmetry was looked for, except any that an order of spins or orbitals brings, so the crystal may be unstable against one.", "The hull is built from a list of measured and predicted phases of these elements, in the same method. Most of those were relaxed by a learned potential and then loosely by DFT, which in a few left the potential's cell as it was.", "In our tests the cohesive energies of 22 transition metals missed by 0.4 eV per atom on average, and a compound carries its elements' errors in proportion.", "The states at the Fermi level are averaged over about 0.1 eV.", "A label such as Ag1 counts that element's sites, in the structure's order.", "The formation energy is relative to bcc Ba, fcc Ag, tetragonal In and α-Ga.", "Our list of phases has no other structure of this formula, so none was compared."], "structure": {"cell": {"a": 4.613, "c": 11.266}, "sites": [["Ba", "2g", 0, 0.5, 0.2561], ["Ag", "1a", 0, 0, 0], ["Ag", "2g", 0, 0.5, 0.6229], ["In", "1b", 0.5, 0.5, 0], ["Ga", "1c", 0.5, 0.5, 0.5], ["Ga", "1d", 0, 0, 0.5], ["Ga", "2g", 0, 0.5, 0.8617]], "relaxed_in": "r²SCAN", "before_relaxation": {"source": "a calculated one from the Alexandria database", "space_group": "P-4m2", "cell": {"a": 4.661, "c": 11.345}, "sites": [["Ba", "2g", 0, 0.5, 0.2556], ["Ag", "1a", 0, 0, 0], ["Ag", "2g", 0, 0.5, 0.6236], ["In", "1b", 0.5, 0.5, 0], ["Ga", "1c", 0.5, 0.5, 0.5], ["Ga", "1d", 0, 0, 0.5], ["Ga", "2g", 0, 0.5, 0.8605]]}}, "values": {"formation_energy_eV_per_atom": -0.355, "energy_above_hull_meV_per_atom": 49, "cohesive_energy_eV_per_atom": 3.0, "band_gap_eV": 0.0, "states_at_fermi_level_per_eV_per_atom": 0.5, "unenhanced_sommerfeld_coefficient_mJ_per_K2_per_mol_of_atoms": 1.17, "density_g_per_cm3": 6.87, "volume_Å3_per_atom": 23.97, "magnetic_order": "none", "dimensions_of_bonding": 3, "is_polar": false, "nearest_neighbours_Å": {"Ag–Ga": 2.69, "In–Ga": 2.78, "Ba–Ga": 3.52}, "neighbours": {"Ba": "8 Ga (4 at 3.52 and 4 at 3.59 Å), 6 Ag (4 at 3.54 and 2 at 3.69 Å) and 2 In at 3.69 Å", "Ag1": "4 Ga at 2.78 Å, 4 In at 3.26 Å and 4 Ba at 3.69 Å [distorted cuboctahedron]", "Ag2": "5 Ga at 2.69 Å and 4 Ba at 3.54 Å", "In": "4 Ga at 2.78 Å, 4 Ag at 3.26 Å and 4 Ba at 3.69 Å [distorted cuboctahedron]", "Ga1 and Ga2": "4 Ag at 2.69 Å, 4 Ga at 3.26 Å and 4 Ba at 3.59 Å", "Ga3": "3 Ag (1 at 2.69 and 2 at 2.78 Å), 2 In at 2.78 Å and 4 Ba at 3.52 Å"}, "lowest_mixture_of_other_formulas": [{"formula": "BaAgGa3", "space_group": "Cmcm", "share_of_atoms": 0.667, "formation_energy_eV_per_atom": -0.433, "structure_is_by_analogy": true}, {"formula": "BaAg5In", "space_group": "Pnma", "share_of_atoms": 0.233, "formation_energy_eV_per_atom": -0.213, "structure_is_from": "Alexandria"}, {"formula": "BaIn2", "space_group": "Imma", "share_of_atoms": 0.1, "formation_energy_eV_per_atom": -0.655, "structure_is_from": "the Materials Project"}], "energy_above_that_mixture_meV_per_atom": 49}, "notes_on_the_results": {"notes": ["No lower state came from starting with parallel or opposed spins."]}, "run_times": {"relaxation_and_ground_state": ["The learned potential PET-MAD, first guess at the structure, which DFT may not use (10 atoms): 11 s on 4 vCPUs (AMD EPYC).", "r²SCAN single point, 11 runs: from 12 s (10 atoms, 128 k-points, light settings) to 53 s (20 atoms, 64 k-points, spin-polarised, light settings) on 4 vCPUs, summing to 4.7 min.", "r²SCAN single point (20 atoms, 64 k-points, spin-polarised, light settings): 33 s on 16 vCPUs (AMD EPYC).", "r²SCAN relaxation (10 atoms, 192 k-points, 4 steps): 15 s on 16 vCPUs (AMD EPYC).", "r²SCAN single point with band energies (10 atoms, 196 k-points, bands at 101 k-points): 17 s on 16 vCPUs (AMD EPYC).", "Together these used 37 vCPU-minutes."]}}